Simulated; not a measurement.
{"formula": "ScTiCo2", "space_group": "Fm-3m", "property": "magnetic ground state among collinear orders", "method": {"name": "r²SCAN", "program": "dft", "known_error": "On metals of V to Ni other than oxides and halides in our tests, it told rightly whether a magnet has a net moment or is an antiferromagnet in 82 of 96, made strong magnets' net moments 14% too large on average, and gave moments to 13 of 22 that have no magnetic order. Its competing phases and elements may have used any of our builds. Put on one zero, their energies agreed within 0.13 meV per atom in nine of ten, but about one magnetic run in fifty ended in another state."}, "notes": ["The moments are spins alone, and a site's is that within a sphere whose radius is about 0.4 of its atom's shortest bond.", "The polarisation is averaged over about 0.1 eV.", "Moments that are too large can reverse the polarisation's sign, as they do in iron.", "r²SCAN puts the magnetic metals Cr, Fe and Co too low in energy beside many of their compounds, so one that has been made can seem unstable, most of all where that element is among its competing phases.", "In our tests r²SCAN made most magnetic metals' net moments too large, a few by over half. A weak moment can be several times too large, and even a large one may not be real."], "caution": "Some of these results are doubtful; see the notes after them.", "values": {"magnetic_order": "ferrimagnetic", "kind_of_order_is_decided_in_this_method": true, "net_moment_μB_per_formula_unit": 1.06, "magnetisation_T": 0.21, "site_moments_μB": {"Sc": -0.26, "Ti": -0.54, "Co": 1.29}, "spin_polarisation_at_fermi_level_percent": 75, "list_of_orders": [{"order": "the ground state's order (spins opposed in all of the Co–Ti pairs at 2.65 Å and none of the Co–Co pairs at 3.06 Å)", "energy_meV_per_magnetic_atom": 0}, {"order": "spins opposed in 1/3 of the Co–Co pairs at 3.06 Å (no moment on Ti)", "energy_meV_per_magnetic_atom": 84}, {"order": "spins opposed in 2/3 of the Co–Co pairs at 3.06 Å (no moment on Ti)", "energy_meV_per_magnetic_atom": 151}]}, "structure": {"cell": {"a": 6.123}, "sites": [["Sc", "4a", 0, 0, 0], ["Ti", "4b", 0.5, 0.5, 0.5], ["Co", "8c", 0.25, 0.25, 0.25]], "relaxed_in": "r²SCAN", "starting_structure": "a calculated one from the Alexandria database"}, "ground_state": {"method": "r²SCAN", "program": "dft", "energy_above_hull_meV_per_atom": 33}, "notes_on_the_results": {"notes": ["By their coarse meshes of k-points, the list's energies can be several meV off.", "The crystal lies 33 meV per atom above another structure of this formula, one from OQMD in space group P4/mmm.", "This is the lowest state found from nine collinear starts. The list's distances and energies, per Co, are from rougher runs with fewer k-points, on the structure relaxed from parallel spins. Some spins of a parallel start turned over by themselves, so there is no relaxed parallel state to compare with. The list leaves out further states, from +179 up."]}}